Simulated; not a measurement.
{"material": "amorphous Si₈₇Mg₁₃ oxynitride with 58% N", "nominal_atomic_percent": {"Mg": 5.31, "N": 34.32, "O": 24.85, "Si": 35.52}, "how_its_cells_were_made": "The learned potential PET-MAD-S 1.6 cooled 6 melts of about 99 atoms (starting temperature 3900 to 4300 K) at 86 to 95 K/ps, with its pressure corrected to DFT's, to 45% of their starting temperature, and then to 300 K in a few ps. VASP, in r²SCAN+rVV10 without spin, then relaxed each glass's atoms and volume at 0 K. Springs kept the hot anions from pairing. So fast a quench leaves more disorder than a real glass has, and the composition may really crystallise or unmix.", "cell": "Number 3 of 6. One cell's values scatter about the glass's.", "atoms_in_the_cell": {"Mg": 5, "N": 34, "O": 24, "Si": 35}, "structure": {"method": "A learned potential's quench, last relaxed in r²SCAN+rVV10 by our DFT code.", "cubic_cell_side_angstrom": 10.359, "positions_angstrom": {"Mg": [[3.9, 4.66, 1.55], [8.93, 9.44, 0.57], [2.82, 7.98, 0.53], [9.61, 6.06, 0.73], [9.27, 0.05, 7.7]], "N": [[1.5, 8.24, 3.37], [10.25, 0.18, 2.4], [1.66, 7.41, 9.3], [0.21, 1.87, 4.59], [0.87, 5.42, 3.34], [2.13, 0.1, 8.21], [9.47, 9.1, 4.7], [2.46, 0.66, 3.15], [4.02, 2.22, 7.84], [4.56, 2.91, 2.48], [8.0, 6.96, 4.7], [9.15, 7.91, 2.16], [5.5, 5.83, 0.94], [3.0, 2.28, 5.0], [5.62, 4.49, 9.03], [9.52, 2.04, 7.05], [1.82, 10.06, 5.47], [3.39, 6.62, 2.19], [8.09, 7.3, 7.08], [4.85, 4.2, 5.72], [2.98, 5.48, 7.41], [7.01, 3.32, 1.16], [4.69, 10.03, 6.9], [0.68, 4.55, 0.72], [7.96, 1.02, 3.76], [1.07, 4.09, 6.01], [0.05, 8.59, 7.21], [9.47, 3.11, 2.54], [5.2, 7.08, 6.1], [1.41, 1.74, 0.3], [5.65, 1.83, 5.49], [6.8, 9.34, 5.49], [1.8, 9.65, 0.65], [2.87, 8.12, 6.96]], "O": [[4.56, 10.24, 9.56], [3.15, 3.88, 10.12], [6.97, 3.82, 3.84], [6.34, 7.44, 2.84], [0.21, 6.68, 5.47], [4.78, 8.58, 1.11], [1.97, 3.15, 2.62], [9.29, 4.22, 5.01], [7.12, 9.51, 10.34], [10.01, 10.29, 9.47], [9.27, 7.43, 9.49], [5.72, 0.63, 1.58], [1.23, 3.52, 8.57], [4.1, 6.99, 9.31], [6.49, 7.13, 9.07], [8.13, 5.26, 9.57], [7.27, 0.84, 7.37], [7.32, 3.55, 6.56], [8.25, 5.5, 2.26], [3.0, 6.14, 4.78], [5.09, 2.26, 10.21], [3.99, 8.88, 4.48], [0.19, 5.82, 7.9], [7.75, 2.73, 9.05]], "Si": [[10.11, 2.98, 5.82], [6.1, 0.39, 6.27], [7.96, 2.4, 7.5], [7.91, 3.89, 2.51], [1.5, 3.4, 10.16], [0.61, 4.04, 2.31], [4.26, 8.56, 6.1], [5.64, 2.24, 1.39], [8.02, 9.95, 4.5], [3.25, 2.32, 3.27], [7.09, 3.95, 9.87], [5.04, 7.13, 1.88], [5.64, 9.84, 0.41], [2.89, 6.98, 8.25], [6.34, 3.41, 5.26], [0.25, 7.37, 8.47], [1.24, 0.23, 9.7], [4.22, 2.62, 6.13], [1.64, 9.31, 6.99], [4.03, 5.68, 5.97], [9.36, 7.69, 5.82], [0.26, 5.17, 4.92], [1.4, 4.73, 7.51], [7.92, 6.99, 3.0], [7.97, 6.72, 8.68], [3.85, 0.46, 8.22], [10.21, 8.87, 3.12], [2.21, 6.59, 3.4], [2.54, 9.42, 4.03], [1.7, 1.22, 4.81], [4.4, 3.28, 9.17], [5.41, 6.09, 9.68], [6.86, 7.51, 5.83], [1.44, 0.56, 1.65], [9.49, 1.53, 3.28]]}}, "density": {"method": "The volume that VASP's r²SCAN+rVV10 gave after the learned potential's quench.", "known_error": "It was 4% from the measured density (root mean square) in 45 oxide glasses and dense films.", "g_per_cm3": 2.93}, "thermal_conductivity": {"method": "Calculated by the harmonic theory of Allen and Feldman, in r²SCAN+rVV10 without spin, by our plane-wave PAW DFT code. That relaxed the cell's atoms again at its volume, to 0.003 eV/Å, and found its force constants by perturbation theory, at 500 eV and Γ. They were interpolated to 4×4×4 wavevectors, with the long-ranged forces of the Born charges. A mode's diffusivity sums its couplings to the others by the heat flux, and we gave that sum's delta function a Gaussian's standard deviation of 1.7 meV, which is four spacings of the lower half of the modes. The modes have Bose–Einstein statistics, and the structure is frozen at every temperature. Anharmonicity, the long free paths of sound waves, any electrons' heat and a film's interfaces are left out.", "known_error": "It usually reads low, and it failed its check on films. For about 55 bulk oxide glasses at room temperature, it gave a median 0.8 of the measured value, and 0.65 to 1.1 for eight in ten. About a quarter of those were measured as diffusivities, which we multiplied by our own heat capacities. For 19 oxide and nitride films the median was 0.8 too, but that range was 0.5 to 1.6, and it predicted the changes between one laboratory's films no better than assuming none. In–Zn and In–Ga–Zn oxides read 0.45 to 0.75, and no oxide of Hf or Zr could be checked. Other temperatures are nearly unchecked, and the cold values can be much lower still, as Si₃N₄'s was at 100 K.", "cautions": ["Some of these results are doubtful; see the notes after them."], "at_300_k_w_per_m_k": 1.23, "along_x_y_and_z_at_300_k_w_per_m_k": [1.2, 1.27, 1.22], "by_temperature_w_per_m_k": {"100 K": 0.472, "150 K": 0.746, "200 K": 0.954, "250 K": 1.11, "300 K": 1.23, "400 K": 1.39, "500 K": 1.49, "600 K": 1.55}, "notes_on_the_results": {"cautions": ["In this cell, halving or doubling the Gaussian changes the value at 100 K by 15%."]}}, "dielectric_response": {"method": "Perturbation theory in r²SCAN+rVV10 by our DFT code, on a shifted 2×2×2 mesh, with the ions' part from the harmonic modes at Γ. One soft mode can dominate that part in a cell.", "known_error": "These weren't themselves checked against measurements. In 356 oxide cells both constants were a median 2% above those of a method in VASP, whose static constant erred by about 25% against measured oxides. That one was 1.6 to 1.8 times too high for five of nine films with much La or Zr, and only 0.4 to 0.6 of the four highest measured constants, those of Nb₂O₅, SrTa₂O₆, LaLuO₃ and a bismuth borate.", "electronic_dielectric_constant": 3.42, "static_dielectric_constant": 7.59, "mean_born_charges_e": {"Mg": 2.14, "N": -2.27, "O": -1.94, "Si": 3.23}}, "run_times": ["r²SCAN+rVV10 relaxation, perturbation theory with a field and Allen–Feldman sums in our DFT code (98 atoms): 338 s on 16 vCPUs (AMD EPYC)."]}